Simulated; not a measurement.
{"formula": "Ir2AgSn4", "space_group": "R-3m", "property": "electric field gradients and quadrupole couplings", "method": {"name": "r²SCAN", "program": "dft", "known_error": "These runs use's own PAW data, which differ from the ground state's."}, "notes": ["The gradients are for atoms at rest. Vzz is the tensor's principal value of largest size. A coupling is the size of eQVzz/h, for the isotope's tabulated quadrupole moment Q (Stone, IAEA, INDC(NDS)-0833, 2021). A site's number counts its element's sites in the structure's order.", "Spin–orbit coupling is left out, which can move the gradients at and beside Ir and Sn. In our tests it moved some heavy elements' by next to nothing, and Bi's in Bi₂Se₃ by over half."], "caution": "Some of these results are doubtful; see the notes after them.", "structure": {"cell": {"a": 4.31, "c": 28.085}, "sites": [["Ir", "6c", 0, 0, 0.0992], ["Ag", "3a", 0, 0, 0], ["Sn", "6c", 0, 0, 0.1986], ["Sn", "6c", 0, 0, 0.3912]], "relaxed_in": "r²SCAN", "starting_structure": "a calculated one from the Alexandria database"}, "values": {"sites": {"Ir": {"Vzz_1e21_V_per_m2": -5.39, "asymmetry": 0.0, "Vzz_axis": "along c (along its bonds to Ag and Sn)", "isotope": "191Ir", "quadrupole_coupling_size_MHz": 106, "highest_NQR_line_MHz": 53.1}, "Ag": {"Vzz_1e21_V_per_m2": -14.0, "asymmetry": 0.0}, "Sn1": {"Vzz_1e21_V_per_m2": 1.42, "asymmetry": 0.0}, "Sn2": {"Vzz_1e21_V_per_m2": 16.1, "asymmetry": 0.0}}}, "ground_state": {"method": "r²SCAN", "program": "dft", "energy_above_hull_meV_per_atom": 67, "magnetic_order": "none"}, "notes_on_the_results": {"notes": ["By Löwdin's projections in the DFT code, Ir's d orbitals hold 8.27 electrons, and dxy + dx²−y² − (dxz + dyz)/2 − dz² is +0.03, with z along the axis of Vzz. These counts move charge from anions to cations, so they compare only between sites with like neighbours, and to about 0.03 electron. A positive imbalance makes Vzz more positive, but uneven p orbitals, which aren't counted, often outweigh it.", "The gradient at Ir is less sure than the known error says.", "At Ag, Sn1 and Sn2, a coarser mesh of k-points may change the gradient by up to a quarter, or by 0.04 × 10²¹ V/m² where it is small."]}, "run_times": {"this_property": ["r²SCAN single point with electric field gradients (7 atoms, 3,200 k-points): 1.9 min on 4 vCPUs (Intel Xeon).", "r²SCAN single point with electric field gradients on a coarser k-mesh as a check (7 atoms, 1,350 k-points): 59 s on 4 vCPUs (Intel Xeon).", "r²SCAN single point (7 atoms, 722 k-points): 35 s on 4 vCPUs (Intel Xeon).", "Together these used 14 vCPU-minutes."]}}